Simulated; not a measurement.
{"formula": "K5La4Si4O16F", "space_group": "I-4", "property": "Raman spectrum", "method": {"name": "harmonic modes at Γ, from force constants, Born charges and Raman tensors by perturbation theory in r²SCAN, with Placzek's formula for a powder's areas at 532 nm and 300 K, off resonance", "program": "The DFT code, with our own scripts for the modes, their symmetries and their areas", "known_error": "In our tests on 40 insulators, half of 110 measured Raman lines were met within 1.4%, and nine in ten within 7%; the line of largest area was the one that is measured strongest in 8 of 10 crystals (whose spectra we took from memory), and no efficiency was set against a measured one."}, "notes": ["Strongest means of largest area. Widths aren't calculated, and a narrow line may stand taller.", "Only a few kinds of bond are examined in naming a mode's motion, so it may also stretch others.", "The remaining notes are on the crystal's structure and ground state.", "The gap in r²SCAN is typically 20 to 30% too narrow, by our tests."], "caution": "Some of these results are doubtful; see the notes after them.", "structure": {"cell": {"a": 12.515, "c": 5.537}, "sites": [["K", "2a", 0, 0, 0], ["K", "8g", 0.0928, 0.3971, 0.4996], ["La", "8g", 0.1179, 0.8147, 0.5141], ["Si", "8g", 0.1035, 0.2456, 0.0078], ["O", "8g", 0.0364, 0.2062, 0.245], ["O", "8g", 0.0494, 0.199, 0.7608], ["O", "8g", 0.1149, 0.3758, 0.9963], ["O", "8g", 0.1995, 0.7752, 0.9549], ["F", "2b", 0, 0, 0.5]], "relaxed_in": "r²SCAN", "starting_structure": "a calculated one from the Materials Project"}, "values": {"lines_allowed_by_symmetry": 65, "strongest_line_cm-1": 238, "strongest_line_percent_of_area": 17, "strongest_line_efficiency_1e-9_per_cm_per_sr": 32, "total_efficiency_1e-9_per_cm_per_sr": 190, "lines": [{"frequency_cm-1": 80, "symmetry": "A", "area_percent_of_strongest": 18, "kinetic_energy_and_motion": "La 70%, O 27%"}, {"frequency_cm-1": 87, "symmetry": "E", "area_percent_of_strongest": 13, "kinetic_energy_and_motion": "La 84%"}, {"frequency_cm-1": 95, "symmetry": "B", "area_percent_of_strongest": 6, "kinetic_energy_and_motion": "La 69%, O 19%"}, {"frequency_cm-1": 107, "symmetry": "A", "area_percent_of_strongest": 5, "kinetic_energy_and_motion": "La 81%"}, {"frequency_cm-1": 113, "symmetry": "E", "area_percent_of_strongest": "<1", "kinetic_energy_and_motion": "K 42%, La 39%"}, {"frequency_cm-1": 115, "symmetry": "A", "area_percent_of_strongest": 10, "kinetic_energy_and_motion": "O 58%, La 16%, K 16%"}, {"frequency_cm-1": 116, "symmetry": "B", "area_percent_of_strongest": "<1", "kinetic_energy_and_motion": "K 48%, La 28%, O 21%"}, {"frequency_cm-1": 123, "symmetry": "E", "area_percent_of_strongest": 4, "kinetic_energy_and_motion": "K 74%, O 15%"}, {"frequency_cm-1": 131, "symmetry": "A", "area_percent_of_strongest": 1, "kinetic_energy_and_motion": "K 90%"}, {"frequency_cm-1": 135, "symmetry": "B", "area_percent_of_strongest": 2, "kinetic_energy_and_motion": "K 51%, O 42%"}, {"frequency_cm-1": 137, "symmetry": "B", "area_percent_of_strongest": 1, "kinetic_energy_and_motion": "K 57%, La 33%"}, {"frequency_cm-1": 138, "symmetry": "E", "area_percent_of_strongest": "<1", "kinetic_energy_and_motion": "K 59%, La 22%"}, {"frequency_cm-1": 148, "symmetry": "B", "area_percent_of_strongest": "<1", "kinetic_energy_and_motion": "K 76%"}, {"frequency_cm-1": 150, "symmetry": "A", "area_percent_of_strongest": "<1", "kinetic_energy_and_motion": "La 55%, O 20%, K 19%"}, {"frequency_cm-1": 151, "symmetry": "E", "area_percent_of_strongest": "<1", "kinetic_energy_and_motion": "K 67%, O 16%"}, {"frequency_cm-1": 157, "symmetry": "A", "area_percent_of_strongest": 1, "kinetic_energy_and_motion": "K 39%, La 30%, O 28%"}, {"frequency_cm-1": 159, "symmetry": "B", "area_percent_of_strongest": 2, "kinetic_energy_and_motion": "K 57%, O 29%"}, {"frequency_cm-1": 161, "symmetry": "E", "area_percent_of_strongest": "<1", "kinetic_energy_and_motion": "K 73%"}, {"frequency_cm-1": 170, "symmetry": "A", "area_percent_of_strongest": "<1", "kinetic_energy_and_motion": "O 72%, K 19%; turns SiO₄ groups"}, {"frequency_cm-1": 174, "symmetry": "B", "area_percent_of_strongest": "<1", "kinetic_energy_and_motion": "O 56%, F 25%, K 17%"}, {"frequency_cm-1": 179, "symmetry": "E", "area_percent_of_strongest": "<1", "kinetic_energy_and_motion": "O 86%; turns SiO₄ groups"}, {"frequency_cm-1": 187, "symmetry": "A", "area_percent_of_strongest": 4, "kinetic_energy_and_motion": "K 59%, O 24%"}, {"frequency_cm-1": 188, "symmetry": "E", "area_percent_of_strongest": 1, "kinetic_energy_and_motion": "O 40%, La 34%; stretches La–O"}, {"frequency_cm-1": 190, "symmetry": "B", "area_percent_of_strongest": 7, "kinetic_energy_and_motion": "K 43%, O 31%, La 18%"}, {"frequency_cm-1": 203, "symmetry": "E", "area_percent_of_strongest": 2, "kinetic_energy_and_motion": "O 51%, K 26%"}, {"frequency_cm-1": 203, "symmetry": "A", "area_percent_of_strongest": 21, "kinetic_energy_and_motion": "O 54%, Si 24%, K 20%; shifts SiO₄ groups"}, {"frequency_cm-1": 208, "symmetry": "B", "area_percent_of_strongest": 6, "kinetic_energy_and_motion": "La 55%, O 24%"}, {"frequency_cm-1": 212, "symmetry": "E", "area_percent_of_strongest": 22, "kinetic_energy_and_motion": "O 66%, K 15%; shifts SiO₄ groups"}, {"frequency_cm-1": 213, "symmetry": "A", "area_percent_of_strongest": 6, "kinetic_energy_and_motion": "O 67%, K 18%"}, {"frequency_cm-1": 216, "symmetry": "B", "area_percent_of_strongest": 6, "kinetic_energy_and_motion": "O 82%; turns SiO₄ groups"}, {"frequency_cm-1": 226, "symmetry": "E", "area_percent_of_strongest": 5, "kinetic_energy_and_motion": "O 58%, Si 18%; stretches La–O"}, {"frequency_cm-1": 229, "symmetry": "B", "area_percent_of_strongest": 1, "kinetic_energy_and_motion": "O 48%, F 35%"}, {"frequency_cm-1": 230, "symmetry": "A", "area_percent_of_strongest": 51, "kinetic_energy_and_motion": "O 52%, La 18%, Si 18%; shifts SiO₄ groups"}, {"frequency_cm-1": 234, "symmetry": "A", "area_percent_of_strongest": 7, "kinetic_energy_and_motion": "O 94%; turns SiO₄ groups"}, {"frequency_cm-1": 238, "symmetry": "E", "area_percent_of_strongest": 100, "kinetic_energy_and_motion": "O 87%; turns SiO₄ groups"}, {"frequency_cm-1": 240, "symmetry": "B", "area_percent_of_strongest": 4, "kinetic_energy_and_motion": "O 61%, F 27%"}, {"frequency_cm-1": 259, "symmetry": "E", "area_percent_of_strongest": 3, "kinetic_energy_and_motion": "O 42%, F 32%"}, {"frequency_cm-1": 276, "symmetry": "B", "area_percent_of_strongest": "<1", "kinetic_energy_and_motion": "O 57%, Si 36%; shifts SiO₄ groups"}, {"frequency_cm-1": 348, "symmetry": "B", "area_percent_of_strongest": 1, "kinetic_energy_and_motion": "O 98%; bends SiO₄ groups"}, {"frequency_cm-1": 356, "symmetry": "A", "area_percent_of_strongest": 1, "kinetic_energy_and_motion": "O 99%; bends SiO₄ groups"}, {"frequency_cm-1": 360, "symmetry": "E", "area_percent_of_strongest": 46, "kinetic_energy_and_motion": "O 99%; bends SiO₄ groups"}, {"frequency_cm-1": 387, "symmetry": "A", "area_percent_of_strongest": 9, "kinetic_energy_and_motion": "O 97%; bends SiO₄ groups"}, {"frequency_cm-1": 393, "symmetry": "B", "area_percent_of_strongest": 24, "kinetic_energy_and_motion": "O 98%; bends SiO₄ groups"}, {"frequency_cm-1": 426, "symmetry": "E", "area_percent_of_strongest": "<1", "kinetic_energy_and_motion": "O 91%; bends SiO₄ groups"}, {"frequency_cm-1": 483, "symmetry": "B", "area_percent_of_strongest": 5, "kinetic_energy_and_motion": "O 71%, Si 28%; bends SiO₄ groups"}, {"frequency_cm-1": 488, "symmetry": "A", "area_percent_of_strongest": "<1", "kinetic_energy_and_motion": "O 72%, Si 28%; bends SiO₄ groups"}, {"frequency_cm-1": 493, "symmetry": "E", "area_percent_of_strongest": 4, "kinetic_energy_and_motion": "O 74%, Si 26%; bends SiO₄ groups"}, {"frequency_cm-1": 501, "symmetry": "B", "area_percent_of_strongest": 4, "kinetic_energy_and_motion": "O 69%, Si 30%; bends SiO₄ groups"}, {"frequency_cm-1": 507, "symmetry": "A", "area_percent_of_strongest": 2, "kinetic_energy_and_motion": "O 78%, Si 21%; bends SiO₄ groups"}, {"frequency_cm-1": 512, "symmetry": "E", "area_percent_of_strongest": 7, "kinetic_energy_and_motion": "O 73%, Si 26%; bends SiO₄ groups"}, {"frequency_cm-1": 531, "symmetry": "A", "area_percent_of_strongest": 16, "kinetic_energy_and_motion": "O 75%, Si 24%; bends SiO₄ groups"}, {"frequency_cm-1": 531, "symmetry": "E", "area_percent_of_strongest": 1, "kinetic_energy_and_motion": "O 83%, Si 15%; bends SiO₄ groups"}, {"frequency_cm-1": 546, "symmetry": "B", "area_percent_of_strongest": 1, "kinetic_energy_and_motion": "O 88%; bends SiO₄ groups"}, {"frequency_cm-1": 838, "symmetry": "A", "area_percent_of_strongest": 79, "kinetic_energy_and_motion": "O 99%; stretches Si–O symmetrically"}, {"frequency_cm-1": 839, "symmetry": "E", "area_percent_of_strongest": "<1", "kinetic_energy_and_motion": "O 96%; stretches Si–O symmetrically"}, {"frequency_cm-1": 840, "symmetry": "B", "area_percent_of_strongest": "<1", "kinetic_energy_and_motion": "O 97%; stretches Si–O symmetrically"}, {"frequency_cm-1": 876, "symmetry": "E", "area_percent_of_strongest": 22, "kinetic_energy_and_motion": "O 56%, Si 44%; stretches Si–O antisymmetrically"}, {"frequency_cm-1": 876, "symmetry": "A", "area_percent_of_strongest": 1, "kinetic_energy_and_motion": "O 55%, Si 45%; stretches Si–O antisymmetrically"}, {"frequency_cm-1": 879, "symmetry": "B", "area_percent_of_strongest": 5, "kinetic_energy_and_motion": "O 55%, Si 45%; stretches Si–O antisymmetrically"}, {"frequency_cm-1": 896, "symmetry": "B", "area_percent_of_strongest": 2, "kinetic_energy_and_motion": "O 55%, Si 44%; stretches Si–O antisymmetrically"}, {"frequency_cm-1": 897, "symmetry": "A", "area_percent_of_strongest": 7, "kinetic_energy_and_motion": "O 55%, Si 45%; stretches Si–O antisymmetrically"}, {"frequency_cm-1": 901, "symmetry": "E", "area_percent_of_strongest": 5, "kinetic_energy_and_motion": "O 58%, Si 42%; stretches Si–O antisymmetrically"}, {"frequency_cm-1": 927, "symmetry": "A", "area_percent_of_strongest": 2, "kinetic_energy_and_motion": "O 55%, Si 44%; stretches Si–O antisymmetrically"}, {"frequency_cm-1": 928, "symmetry": "E", "area_percent_of_strongest": 3, "kinetic_energy_and_motion": "O 55%, Si 45%; stretches Si–O antisymmetrically"}, {"frequency_cm-1": 939, "symmetry": "B", "area_percent_of_strongest": 13, "kinetic_energy_and_motion": "O 56%, Si 44%; stretches Si–O antisymmetrically"}], "optical_modes_by_where_symmetry_allows_them": {"Raman": "21A", "Raman and infrared": "22B + 22E"}, "mean_electronic_permittivity": 3.11}, "ground_state": {"method": "r²SCAN", "program": "dft", "energy_above_hull_meV_per_atom": 0, "magnetic_order": "none"}, "notes_on_the_results": {"notes": ["The line at 838 cm⁻¹ is 79% as strong as the strongest, so the calculation's error could make them change places.", "For the three strongest lines, the sites with at least 15% of the kinetic energy are: O4 (41%), O2 (20%) and O1 (20%) in the E line at 238 cm⁻¹; O3 (27%), O4 (27%), O2 (26%) and O1 (19%) in the A line at 838 cm⁻¹; La (18%), Si (18%), O2 (18%) and O4 (16%) in the A line at 230 cm⁻¹. An element's sites are numbered in the structure's order.", "Polar modes are given at their transverse frequencies, with only the Raman area that is scattered within about 15 cm⁻¹ of those. Their longitudinal and oblique waves scatter at other frequencies, up to 982 cm⁻¹, and are left out of the lines, the total and the shares.", "A separate calculation of its harmonic spectrum, by frozen waves, found no imaginary mode at its own wavevectors."]}, "run_times": {"this_property": ["r²SCAN DFPT Γ-point phonons, permittivity and Born charges with their ground state (30 atoms, 24 k-points, further k-points of its own for the field's response): 75 s on 16 vCPUs (AMD EPYC).", "r²SCAN DFPT Raman tensors and χ⁽²⁾ with their ground state (30 atoms, 3×3×3 k-mesh, 5×5×5 k-mesh for the density and further k-points of its own for the field's response): 2.9 min on 16 vCPUs (Intel Xeon).", "Together these used 67 vCPU-minutes."]}}